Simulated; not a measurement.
{"formula": "Hf4ZrMnSb2", "space_group": "I4/mcm", "property": "Mössbauer parameters", "of": {"nucleus": "121Sb"}, "method": {"name": "r²SCAN", "program": "dft", "known_error": "In our tests its isomer shifts missed 16 measured ones by 0.5 mm/s on average, and its quadrupole couplings missed 83 measured ones of various elements, three of them Sb's, by 10% in the median."}, "notes": ["The parameters are for atoms at rest. Velocities are for the γ ray of 37.13 keV. The coupling is eQVzz, for the ground level's tabulated quadrupole moment Q of −543 mb (Stone, IAEA, INDC(NDS)-0833, 2021).", "The hyperfine field rests on the calculated magnetic order, leaves out its orbital and dipolar parts, and isn't given as a value. At Sb in Pd₂MnSb it was 15% too large (Phys. Rev. C 13, OSTI 7362589).", "The isomer shift is against InSb, from the density at the nucleus by a straight line that is fitted to the measured shifts of 16 sites. In our tests that line put InSb itself at +0.47 mm/s, and not at zero. How well it ranks similar crystals hasn't been tested.", "Spin–orbit coupling is left out, which can move the gradients at and beside Hf and Sb. In our tests it moved some heavy elements' by next to nothing, and Bi's in Bi₂Se₃ by over half.", "The gradients are those of the magnetic state, whose order, uneven filling of the orbitals or slight distortion can give a site a gradient or an asymmetry that the structure's symmetry forbids.", "Where the asymmetry is near 1, the signs and Vzz's axis say little.", "The remaining notes are on the crystal's structure and ground state.", "r²SCAN can give a metal moments that are too large, or that the real one lacks, and can choose the wrong order."], "structure": {"cell": {"a": 10.998, "c": 5.511}, "sites": [["Hf", "16k", 0.0724, 0.2042, 0], ["Zr", "4b", 0, 0.5, 0.25], ["Mn", "4a", 0, 0, 0.25], ["Sb", "8h", 0.1645, 0.6645, 0]], "relaxed_in": "r²SCAN", "starting_structure": "a calculated one, made by putting other elements into a structure from the Materials Project or the Crystallography Open Database and relaxing it with the learned potential PET-OMat"}, "values": {"sites": {"Sb": {"isomer_shift_mm_per_s": 2.15, "quadrupole_coupling_mm_per_s": -6.39, "Vzz_1e21_V_per_m2": 14.6, "asymmetry": 0.95, "Vzz_axis": "along c", "contact_hyperfine_field_T": null}}}, "ground_state": {"method": "r²SCAN", "program": "dft", "energy_above_hull_meV_per_atom": 11, "magnetic_order": "ferromagnetic"}, "notes_on_the_results": {"notes": ["At Sb the calculation gives a contact hyperfine field of −5.0 T, counted as positive along the crystal's net spin moment.", "By Löwdin's projections, Sb's valence shell holds 1.45 s and 3.73 p electrons, of which the p orbital along the axis of Vzz holds 1.20 electrons, and the two across it 1.26 each on average. These counts move charge from anions to cations, so they compare only between sites with like neighbours, and to about 0.03 electron. In our tests an imbalance of under 0.2 electron followed the gradient poorly. In a few test crystals an s electron was worth about −19 mm/s of shift, and a p electron +1."]}, "run_times": {"this_property": ["r²SCAN single point with electric field gradients, 2 runs (16 atoms, spin-polarised): 1.9 min (320 k-points) and 3.1 min (648 k-points) on 16 vCPUs (Intel Xeon).", "r²SCAN single point (16 atoms, 320 k-points, spin-polarised): 70 s on 16 vCPUs (AMD EPYC).", "Together these used 98 vCPU-minutes."]}}